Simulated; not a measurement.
{"formula": "K2Mg(SO4)2·6H2O", "space_group": "P2_1/c", "property": "electronic permittivity and Born charges", "method": {"name": "HSE06 perturbation theory, with the ions held, on the structure from r²SCAN", "program": "dft", "known_error": "In our tests of HSE06 on 19 crystals without moments, the electronic permittivity was typically 2% from the measured one, and at worst 35% too low, but no tested crystal was molecular or hydrogen-bonded."}, "notes": ["The indices and the reflectance, at normal incidence, hold well below the gap and above the vibrations, and the polarisability is by Clausius and Mossotti's relation. A single permittivity is a mean over directions, and the single index and the reflectance follow from the mean electronic permittivity. The principal indices are listed lowest first, and the birefringence is their spread.", "Tensors have x along a and y in the plane of a and b, and a Born tensor is that of the atom at its site's listed position, with a row for each direction of the field. An element's sites are numbered in the structure's order.", "The structure's stability wasn't tested in HSE06.", "The remaining notes are on the crystal's structure and ground state.", "The gap in r²SCAN is typically 20 to 30% too narrow, by our tests."], "structure": {"cell": {"a": 6.131, "b": 12.131, "c": 9.009, "beta": 104.36}, "sites": [["K", "4e", 0.3408, 0.1582, 0.6329], ["Mg", "2a", 0, 0, 0], ["H", "4e", 0.0048, 0.6914, 0.6426], ["H", "4e", 0.0751, 0.6014, 0.7694], ["H", "4e", 0.0906, 0.1235, 0.2519], ["H", "4e", 0.3217, 0.0859, 0.2218], ["H", "4e", 0.3362, 0.6453, 0.5261], ["H", "4e", 0.342, 0.5605, 0.3959], ["S", "4e", 0.2791, 0.6337, 0.088], ["O", "4e", 0.0289, 0.1157, 0.8314], ["O", "4e", 0.0554, 0.6708, 0.1058], ["O", "4e", 0.1676, 0.1086, 0.1711], ["O", "4e", 0.2536, 0.5757, 0.9407], ["O", "4e", 0.296, 0.5694, 0.4918], ["O", "4e", 0.3841, 0.5573, 0.2146], ["O", "4e", 0.4305, 0.7303, 0.0951]], "relaxed_in": "r²SCAN", "starting_structure": "a measured one from the Crystallography Open Database"}, "values": {"electronic_permittivity": 2.13, "refractive_index": 1.46, "principal_refractive_indices": [1.454, 1.456, 1.47], "birefringence": 0.016, "reflectance_below_the_gap": 0.035, "electronic_polarisability_Å3_per_formula_unit": 21.2, "electronic_permittivity_tensor": [[2.12, 0, -0.01], [0, 2.12, 0], [-0.01, 0, 2.16]], "born_charges_e": [{"site": "K", "mean": 1.19, "tensor": [[1.23, 0.01, 0.02], [0, 1.21, 0.08], [-0.02, 0.07, 1.12]]}, {"site": "Mg", "mean": 2.03, "tensor": [[1.86, -0.11, 0.07], [-0.15, 2.07, -0.06], [-0.04, 0.02, 2.17]]}, {"site": "H1", "mean": 0.6, "tensor": [[0.4, 0.29, -0.11], [0.16, 1.02, -0.2], [-0.09, -0.22, 0.36]]}, {"site": "H2", "mean": 0.64, "tensor": [[0.4, -0.07, 0.2], [-0.04, 0.32, -0.07], [0.33, -0.19, 1.19]]}, {"site": "H3", "mean": 0.57, "tensor": [[0.78, -0.16, -0.4], [-0.12, 0.4, 0.08], [-0.3, 0.09, 0.53]]}, {"site": "H4", "mean": 0.61, "tensor": [[1.04, -0.11, 0.27], [0.03, 0.38, 0.01], [0.33, -0.06, 0.41]]}, {"site": "H5", "mean": 0.64, "tensor": [[0.31, 0.03, 0.04], [0.13, 1.16, 0.36], [0.07, 0.34, 0.44]]}, {"site": "H6", "mean": 0.64, "tensor": [[0.49, -0.07, -0.25], [-0.03, 0.31, -0.05], [-0.3, 0.05, 1.12]]}, {"site": "S", "mean": 3.33, "tensor": [[3.38, -0.13, 0.09], [-0.02, 3.25, 0.04], [-0.18, 0.01, 3.36]]}, {"site": "O1", "mean": -1.13, "tensor": [[-0.86, 0.06, 0.05], [0, -1.19, -0.06], [-0.01, -0.13, -1.33]]}, {"site": "O2", "mean": -1.51, "tensor": [[-2.2, 0.43, 0.25], [0.39, -1.28, -0.06], [0.29, -0.11, -1.04]]}, {"site": "O3", "mean": -1.07, "tensor": [[-1.32, 0.08, -0.01], [-0.02, -0.95, -0.1], [-0.06, -0.09, -0.95]]}, {"site": "O4", "mean": -1.42, "tensor": [[-0.98, 0.05, 0.03], [0.07, -1.13, -0.43], [0, -0.43, -2.15]]}, {"site": "O5", "mean": -1.15, "tensor": [[-0.99, -0.01, 0.07], [-0.09, -1.2, -0.15], [0.14, -0.21, -1.25]]}, {"site": "O6", "mean": -1.52, "tensor": [[-1.27, 0.15, -0.24], [0.15, -1.39, 0.52], [-0.19, 0.52, -1.91]]}, {"site": "O7", "mean": -1.43, "tensor": [[-1.35, -0.47, -0.04], [-0.46, -1.96, 0.04], [0.01, 0.09, -1.0]]}]}, "measured": ["Measured: refractive index 1.4629 (picromerite, at 589 nm).", "Measured: refractive index 1.4629 (picromerite, at 589 nm, anisotropic crystal).", "Measured: size of the birefringence 0.015 (picromerite)."], "ground_state": {"method": "r²SCAN", "program": "dft", "energy_above_hull_meV_per_atom": 0, "magnetic_order": "none"}, "run_times": {"this_property": ["HSE06 single point (62 atoms, 6 k-points): 18 s on 16 vCPUs (Intel Xeon).", "HSE06 DFPT permittivity and Born charges with their ground state (62 atoms, 6 k-points, further k-points of its own for the field's response): 76 s on 32 vCPUs (AMD EPYC).", "Together these used 45 vCPU-minutes."]}}